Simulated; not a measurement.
{"fragment": "Al(CH3CH(CH2)CH3)2Cp", "formula": "AlC13H23", "abbreviations": {"CH3CH(CH2)CH3": "isobutyl, C4H9", "Cp": "cyclopentadienyl, C5H5"}, "face": "θ-CuAl₂(001)", "about": "Part of a network of reactions for the thermal atomic layer deposition of CuAl2 on itself. The slab was cut from the crystal at rev-vdW-DF2's lattice (a = 6.044, c = 4.870 Å), and is 7.1 Å thick, with its lowest 55% of atoms held and Al outermost. In rev-vdW-DF2 it had the lowest surface energy of 29 endings of 9 low-index faces that aren't polar, each in its smallest cell, at chemical potentials midway between those of the film's equilibria with its two neighbouring solids. In rev-vdW-DF2's tests of this slab with Cl, CO and an adatom, a finer k-mesh than the energies' moved an energy of adsorption by up to 0.07 eV (5.8%), a wider cell (where the site was the same) by 0.02 eV (1.8%), and more held layers by 0.10 eV (8.0%), where the percentages are of those energies' mean size. The film is taken to be this form of the crystal, though it may grow in another, or be amorphous.", "method": "Plane-wave PAW DFT. rev-vdW-DF2 made the structures and vibrations, from starts that learned potentials proposed, and r²SCAN+rVV10, optB88-vdW and RPBE are single points on those structures. optB88-vdW is close kin to rev-vdW-DF2, so their agreement shows little, and RPBE has no dispersion, so it binds large fragments too weakly. A star marks what is adsorbed. Each fragment is alone in its cell on a clean face, where a film that grows is crowded and rough. Energies are electronic, with no zero-point energy unless they say so. The slab is Al80Cu30, with its lowest 60 atoms held, in a cell of 1.83 nm² by 27.5 Å, with a dipole correction. Its k-mesh is 2×2 shifted for structures and 3×3 for energies, which are extrapolated from a Gaussian smearing of 0.2 eV. Each energy had a search for lower electronic states. rev-vdW-DF2's also tested for a magnet, and the other methods have spin only where it found one. Free molecules and solids were relaxed in rev-vdW-DF2 too, in cells and meshes of their own, and each method has one cutoff for them and the slab. Atoms count as bonded within 1.22 times the sum of their covalent radii plus 0.1 Å, and hollows of different stacking aren't told apart. Wavenumbers are with the slab held still, so by the reduced mass the stretch of a bond to one of its atoms is too low, by up to about half where that atom is much the lighter.", "search": "The learned potential PET-MAD relaxed 112 starts, which were made by docking it at random sites. It then tried 96 changes to the lowest. Another learned potential relaxed 144 more starts. DFT relaxed 4 of the proposed structures.", "known_errors": ["Against 9 binding energies of H, O and small molecules on Ru, Rh and Ir, derived from measurements, the mean absolute error was 0.33 eV (29% of the mean size) in rev-vdW-DF2, 0.49 (43%) in r²SCAN+rVV10, 0.33 (29%) in optB88-vdW and 0.29 (25%) in RPBE. In rev-vdW-DF2, all of them were too strong. RPBE's error is mostly that of NH₃ and two alkanes, which it binds too weakly or not at all. In rev-vdW-DF2, 7 differences between them of over 0.2 eV (0.61 on average) were 25% off, and 100% had the right sign. So rev-vdW-DF2 missed our pass mark (0.2 eV and 25%, with differences under 50% off and 85% right in sign). Trends between faces are barely tested. No measured case had a halogen, a precursor or a large ligand, or was on Mo or a compound.", "In all 26 whole reactions that were checked against tabulated enthalpies (of metal halides, carbonyls and RuO₄), all four methods put the way from the gaseous precursor to the film too far uphill, by a mean 1.6 to 1.9 eV a molecule (47% to 57% of the mean size). Their spread doesn't show this error, and how it's shared among the steps is unknown.", "A random 75 early fragments were searched again, about three times as hard and from another seed. In rev-vdW-DF2 that found a state over 0.1 eV lower (3% of a mean formation energy) in 6 of them, by at most 0.8 eV. The larger ones among them had had about 50 to 65 starts on PET-MAD, where later ones have 112."], "first_starts_that_became_something_else_on_PET-MAD": {"Al(CH3CH(CH2)CH3)(Cp)* + CH3CH(CH2)CH3*": 7, "Al(CH3CH(CH3)CH2CHCHCHCHCH)(CH3CH(CH2)CH3)*": 1, "Al(CH3CH(CH2)CH3)2* + (Cp)*": 1}, "adsorption_energy_eV": {"reaction": "Al(CH3CH(CH2)CH3)2Cp(g) → Al(CH3CH(CH2)CH3)2(Cp)*", "rev-vdW-DF2": -1.26, "r²SCAN+rVV10": -1.29, "optB88-vdW": -1.42, "RPBE": 0.5, "range": "1.92 eV, 172% of their mean size (0.16 eV without RPBE)", "signs": "differ, but only by RPBE's"}, "formation_energy_eV": {"reaction": "Al(solid) + 13 CH4(g) → Al(CH3CH(CH2)CH3)2(Cp)* + 14.5 H2(g)", "rev-vdW-DF2": 9.63, "r²SCAN+rVV10": 10.98, "optB88-vdW": 9.25, "RPBE": 13.35, "range": "4.10 eV, 38% of their mean size (1.73 eV without RPBE)", "signs": "agree"}, "desorption": {"about": "Whole, by detailed balance with an ideal gas, assuming that every collision sticks with no barrier, on 15 sites a nm². It may react sooner. The adsorbate's atoms vibrate harmonically on a rigid slab, with imaginary modes and those under 50 cm⁻¹ raised to that, which understates the entropy of what is loosely bound.", "°C": [200, 300, 400], "rev-vdW-DF2_zero_point_change_on_adsorbing_eV": -0.08, "free_energy_of_adsorption_at_10_Pa_eV": {"rev-vdW-DF2": [0.21, 0.53, 0.84], "r²SCAN+rVV10": [0.19, 0.5, 0.82], "optB88-vdW": [0.06, 0.37, 0.69]}, "log10_rate_constant_per_s": {"rev-vdW-DF2": [6.0, 8.3, 10.0], "r²SCAN+rVV10": [5.7, 8.1, 9.8], "optB88-vdW": [4.3, 7.0, 8.8], "range": [1.7, 1.3, 1.2]}, "unbound_at_this_structure_or_too_weakly_bound_for_a_rate_in": ["RPBE"]}, "in_rev-vdW-DF2": {"bonded": "Al to 1 Al; C to 1 Al (×2)", "bonds_to_the_slab_Å": {"Al1–Al(s)": [2.75], "C32–Al(s)": [2.08], "C36–Al(s)": [2.08]}, "own_bonds_Å": {"Al1–C2": 2.0, "C2–C5": 1.53, "C5–C7": 1.53, "C5–C11": 1.53, "Al1–C15": 2.0, "C15–C18": 1.54, "C18–C20": 1.53, "C18–C24": 1.53, "C28–C30": 1.38, "C30–C32": 1.49, "Al1–C34": 2.03, "C32–C34": 1.54, "C28–C36": 1.49, "C34–C36": 1.54}, "bader_charge_e": -1.39, "bader_charges_e": {"Al1": 2.09, "C2": -0.65, "C5": 0.08, "C7": 0.02, "C11": 0.01, "C15": -0.65, "C18": 0.09, "C20": 0.02, "C24": 0.02, "C28": -0.17, "C30": -0.16, "C32": -0.54, "C34": -0.57, "C36": -0.54}, "work_function_eV": {"clean": 4.06, "with_it": 4.0}, "largest_move_of_a_slab_atom_Å": 0.37, "wavenumbers_cm-1": "27 36 44 52 56 59 68 73 91 107 115 135 167 222 230 234 238 245 255 267 277 317 327 342 358 381 388 409 418 521 568 572 621 646 663 713 746 768 800 805 828 885 894 897 899 924 928 930 937 937 945 972 984 991 1003 1023 1039 1050 1060 1129 1136 1141 1144 1154 1184 1188 1191 1233 1268 1280 1288 1294 1304 1339 1344 1358 1361 1376 1384 1422 1428 1431 1437 1441 1445 1447 1452 1456 2653 2710 2808 2861 2864 2894 2906 2908 2914 2914 2921 2966 2972 2975 2976 2978 2981 2982 2989 2991 2995 3066 3086", "poses_and_their_eV_above_it_on_the_structures_mesh": [["Al to 1 Al; C to 1 Al (×2)", 0.0], ["Al to 2 Al; C to 1 Al (×3)", 0.06], ["Al to 1 Al; C to 1 Al (×3)", 0.15]], "structure_Å": "Al1 0.00 0.00 2.68; C2 -1.24 -1.30 3.57; H3 -0.85 -2.31 3.36; H4 -1.11 -1.16 4.66; C5 -2.74 -1.26 3.25; H6 -2.85 -1.40 2.14; C7 -3.51 -2.40 3.91; H8 -3.46 -2.32 5.01; H9 -4.58 -2.39 3.62; H10 -3.09 -3.38 3.63; C11 -3.37 0.09 3.58; H12 -4.44 0.11 3.33; H13 -2.88 0.92 3.04; H14 -3.27 0.30 4.66; C15 -0.10 1.97 3.04; H16 -0.95 2.38 2.45; H17 0.81 2.44 2.60; C18 -0.24 2.46 4.49; H19 -1.15 2.00 4.92; C20 0.96 2.02 5.33; H21 1.89 2.42 4.92; H22 0.87 2.37 6.37; H23 1.05 0.92 5.37; C24 -0.41 3.98 4.55; H25 0.47 4.48 4.13; H26 -0.54 4.34 5.59; H27 -1.29 4.30 3.97; C28 4.25 -0.84 2.41; H29 5.28 -0.53 2.59; C30 3.79 -2.13 2.40; H31 4.39 -3.03 2.56; C32 2.32 -2.13 2.19; H33 1.79 -2.98 2.65; C34 1.89 -0.73 2.64; H35 1.93 -0.76 3.77; C36 3.11 0.10 2.22; H37 3.23 1.08 2.70; Al(s) -0.27 -0.08 -0.06; Al(s) 2.04 -2.44 0.15; Al(s) 3.05 0.55 0.19"}, "run_times": ["a search for a fragment's poses with the learned potential PET-MAD (147 atoms): 1,954 s on 16 vCPUs (Intel Xeon).", "relaxations with a learned potential, and not DFT (147 atoms): 38 s on one shared H100.", "rev-vdW-DF2 relaxation of a slab, 5 runs (110 to 147 atoms): 31 to 1,163 s each on 16 vCPUs (AMD EPYC, Intel Xeon).", "rev-vdW-DF2 single point on a slab, with a search for lower electronic states, 4 runs (110 to 147 atoms): 26 to 307 s each on 16 vCPUs (AMD EPYC).", "r²SCAN+rVV10 single point on a slab, with a search for lower electronic states, 2 runs (110 to 147 atoms): 165 to 284 s each on 16 vCPUs (AMD EPYC).", "optB88-vdW single point on a slab, with a search for lower electronic states, 2 runs (110 to 147 atoms): 61 to 100 s each on 16 vCPUs (AMD EPYC, Intel Xeon).", "RPBE single point on a slab, with a search for lower electronic states, 2 runs (110 to 147 atoms): 47 to 671 s each on 16 vCPUs (AMD EPYC, Intel Xeon).", "rev-vdW-DF2 force constants of an adsorbate by finite differences in the DFT code, 7 runs (147 atoms): 623 to 1,679 s each on 16 vCPUs (AMD EPYC, Intel Xeon)."]}